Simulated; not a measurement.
{"formula": "WMoS4", "space_group": "Amm2", "property": "point defect", "of": {"defect": "S vacancy", "site": ["S", "4d", 0, 0.1233, 0.3319]}, "method": {"name": "r²SCAN+rVV10 supercell at one k-point, searched from several starting structures in PBEsol, corrected for its size, and set against HSE06's band edges", "program": "VASP 6.6.1, with our DFT code for the band edges and the permittivity, and pydefect 0.10.1 for the correction", "known_error": "Seven anion vacancies' levels were 0.6 eV from measured ones on average; formation energies were 0.5 eV off for Schottky and Frenkel pairs, nearly all in halides, and a like calculation of neutral oxygen vacancies was 0.8 eV off."}, "notes": ["Charges from +2 to −4 were calculated, in a supercell of 54 atoms whose images lie 9.5 Å apart. There, at one mean-value k-point, away from Γ, VASP relaxed 15 defect structures with PBEsol, and then, with r²SCAN+rVV10, the best at each charge that the defect held. A relaxation stops, often at its first step in the second functional, once it is predicted to gain under 4 meV more in the first or 8 meV in the second, and that gain is counted. One that runs out of steps may have up to 50 meV left. The size correction (after Kumagai and Oba) uses a static permittivity of 5.3 to 14.0 by axis. Of two sites it is on the one that is lowest at a charge of +2, by 0.06 eV in PBEsol. Its other charges were started only there, and on another site its levels may differ.", "The remaining notes are on the crystal's structure and ground state.", "The gap in r²SCAN+rVV10 is typically 20 to 30% too narrow, by our tests."], "caution": "Some of these results are doubtful; see the notes after them.", "structure": {"cell": {"a": 3.179, "b": 12.642, "c": 5.488}, "sites": [["W", "2a", 0, 0, 0], ["Mo", "2b", 0.5, 0, 0.4978], ["S", "4d", 0, 0.1233, 0.3319], ["S", "4e", 0.5, 0.1231, 0.8329]], "relaxed_in": "r²SCAN+rVV10", "starting_structure": "a calculated one from the Open Quantum Materials Database"}, "values": {"host_band_gap_eV": 1.53, "stable_charges": [0, -1], "transition_levels": [{"charges": "0/-1", "above_valence_band_eV": 0.92, "below_conduction_band_eV": 0.61}], "formation_energy_with_fermi_level_at_valence_band_top_eV": {"0": 1.76, "-1": 2.68, "-2": 4.38, "-3": 6.67}, "formation_energy_with_fermi_level_in_mid_gap_eV": 1.76, "growth_for_these_energies": {"favours_the_defect": "most", "chemical_potentials_from_elements_at_0_K_eV": {"S": -1.38}, "in_equilibrium_with": ["elemental W", "solid MoS₂ from the Materials Project"]}, "opposite_growth": {"chemical_potentials_from_elements_at_0_K_eV": {"S": 0.0}, "in_equilibrium_with": ["elemental S"], "adds_to_formation_energy_eV": 1.37}, "unpaired_electrons": {"0": 0, "-1": 1}, "capture_of_a_carrier": {"charge_before": -1, "captures": "hole", "zero_phonon_line_eV": 0.92, "relaxation_energy_eV": 0.07, "mean_phonon_energy_meV": null, "huang_rhys_factor": null, "classical_barrier_to_nonradiative_capture_eV": null, "emission_peak_if_radiative_eV": 0.85, "emission_width_at_300_K_eV": 0.14}}, "ground_state": {"method": "r²SCAN+rVV10", "program": "our DFT code", "energy_above_hull_meV_per_atom": 3, "magnetic_order": "none"}, "notes_on_the_results": {"notes": ["Aligned by the mean electrostatic potential, HSE06's valence-band top lies 0.26 eV below r²SCAN+rVV10's, and its conduction-band bottom 0.14 eV above r²SCAN+rVV10's, whose gap is 1.13 eV with the supercell's settings. These values leave out spin–orbit coupling, which narrows the ground state's gap by 0.04 eV. Unless it is said below, a deep level stays put while those edges move, so its depth changes by that edge's shift.", "At a charge of 0, its nearest W (at first 2.40 Å away) moves by under 0.05 Å on average, and its 2 nearest Mo (at first 2.41 Å away) move by under 0.05 Å on average. At a charge of −1, with one unpaired electron and 76% of the atoms' spin on two Mo, its nearest W (at first 2.40 Å away) moves about 0.05 Å inwards, and its 2 nearest Mo (at first 2.41 Å away) move about 0.05 Å outwards.", "These energies put the crystal 3 meV per atom above its competing phases of other formulas, which is within the functional's error, so it is taken as level with them, which narrows the chemical potentials' range or fixes them.", "At a charge of −1 the defect can capture a hole from the valence-band top, which frees 0.92 eV. The atoms then move, by 1.1 amu^½ Å in mass-weighted distance, and give 0.07 eV to phonons, so the emission peaks at 0.85 eV. They relax too little within the cell for the phonons' energy to be told from noise, but by a classical estimate the band is 0.14 eV wide at half its height at 300 K. As it came, that energy is 27 meV, for a Huang–Rhys factor of 2.5, which is only for information. The two states' parabolas cross 2.6 eV up, which is the classical barrier to capture without light. Any error in HSE06's gap passes into these energies. With so little relaxation the barrier can't be told from noise either. In our tests in GaN, this method's emission peaks were 0.15 to 0.9 eV too low.", "With the Fermi level at the valence-band top, the formation energy is 9.20 eV at a charge of −4. By these runs that charge is never stable, and in a larger cell the defect may not keep it.", "At a charge of −3, where it isn't stable, the last carriers may be the band's own, which only so small a cell holds near the defect. The size correction reaches 1.9 eV, so the energy at a charge of −3 is less sure.", "The remaining notes are on the crystal's structure and ground state.", "The crystal's relaxation moved far from the starting structure."]}, "run_times": {"this_property": ["Our DFT code, r²SCAN single point, 2 runs (6 atoms): 4 s (105 k-points) and 7 s (324 k-points) on 4 vCPUs (AMD EPYC).", "Our DFT code, r²SCAN single point with band energies, 4 runs (6 atoms): from 5 s (105 k-points, bands at 39 k-points) to 9 s (243 k-points, bands at 4 k-points) on 4 vCPUs (AMD EPYC), summing to 31 s.", "Our DFT code, HSE06 single point with band energies (6 atoms, 150 k-points, bands at 4 k-points): 50 s on 16 vCPUs (AMD EPYC).", "Our DFT code, r²SCAN DFPT Γ-point phonons, permittivity and Born charges with their ground state (6 atoms, 168 k-points, further k-points of its own for the field's response): 18 s on 16 vCPUs (AMD EPYC).", "pydefect, finite-size charge corrections, 18 runs: 2 to 3 s each on 4 vCPUs (AMD EPYC), summing to 44 s.", "Its runs, timed or not, include those on the perfect crystal, and any on an element, but not those behind its hull of competing phases."]}}